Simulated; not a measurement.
{"material": "amorphous Si₂₈Se₇₂", "family": "infrared chalcogenide glasses", "design": {"base": "Se", "second": "Si", "second_percent": 28, "third": null, "third_percent": 0, "fourth": null, "fourth_percent": 0}, "nominal_atomic_percent": {"Se": 72.0, "Si": 28.0}, "method": "One cell of this glass, which learned potentials quenched from the melt and DFT then relaxed. One cell's values scatter about the glass's. The melts were cooled under a load, which was chosen to bring six trial glasses near their measured densities. So fast a quench leaves more disorder than a real glass has, and the composition may really crystallise or unmix. VASP then calculated the cells in r²SCAN+rVV10 at one k-point, without spin. A cell counts as relaxed if no force is over 0.15 eV/Å. A learned potential proposes how the ions follow a strain or a field, and directions in which it slides are pinned. That can leave one cell's modulus a fifth too high. The moduli are Voigt's averages, an upper bound. Neighbours are counted within 0.4 Å of the sum of their covalent radii but not across four-membered rings, and their means are over the atoms. The mean bond length averages each kind of bond's median. The formation energy is from the elements' crystals and molecules, whose runs had their own cutoff and k-meshes, with no correction. The electrons' responses are plain r²SCAN's. The spectrum is of independent electrons on a finer mesh, with the empty bands raised by HSE06's shift. Tauc's line is fitted where α is 100,000 to 400,000 per cm. The index is at 1550 nm, from that spectrum alone. The index leaves out the defects' absorption, below the Tauc gap or under 0.25 eV in r²SCAN. A nearly gapless cell's index can be a fifth from the others'.", "check_against_measurements": {"summary": "Against measurements on chalcogenide films and glasses, this method's mean error, and its root-mean-square error in a change, were: density 3% low and 4% (32 cases, and 1 with no value); Young's modulus 14% low and 20% (32 cases); index 7% high and 11% (18 cases); dielectric constant κ 4% high and 24% (8 cases, and 2 with no value); Tauc gap 22% low and 29% (27 cases). Over amorphous materials of all sorts, they were 1% high and 2% for 50 bond lengths, and 1% high and 13% for 53 coordination numbers. Between like materials the Tauc gap did no better than predicting no change. There were too few cases to judge dielectric constant κ. No formation energy or thermal conductivity was compared.", "properties": {"density": {"bar": "met", "least_change_taken_as_resolved": "10%"}, "Young's modulus": {"bar": "missed, with an error in a change of 20%, against a bar of 13% and 44% for predicting no change", "least_change_taken_as_resolved": "22%"}, "refractive index": {"bar": "missed, with an error in a change of 11%, against a bar of 3.5% and 22% for predicting no change", "least_change_taken_as_resolved": "13%"}, "mean bond length": {"bar": "missed, with an error in a change of 2.7% among films, against a bar of 2% and 22% for predicting no change", "least_change_taken_as_resolved": "4%"}, "mean coordination number": {"bar": "missed, with an error in a change of 13% (15% among films), against a bar of 10% and 69% for predicting no change", "least_change_taken_as_resolved": "17%"}}, "failed": {"Tauc gap, between like materials": "an error in a change of 29%, against a bar of 9% and 24% for predicting no change"}}, "atoms_in_the_cell": {"Se": 72, "Si": 28}, "density_g_per_cm3": 3.483, "youngs_modulus_gpa": 12.4, "mean_coordination": 2.56, "mean_bond_length_angstrom": 2.298, "formation_energy_ev_per_atom": -0.328, "static_dielectric_constant": 6.434, "refractive_index": 2.176, "tauc_gap_ev": 2.091, "bulk_modulus_gpa": 8.532, "shear_modulus_gpa": 4.93, "electronic_dielectric_constant": 4.936, "hse06_gap_between_levels_at_gamma_ev": 0.754, "failures": [], "structure_from_the_learned_potential": {"cubic_cell_side_angstrom": 14.588, "positions_angstrom": {"Se": [[8.322, 12.97, 1.695], [3.312, 10.524, 14.46], [5.493, 9.166, 8.043], [10.851, 12.507, 13.415], [9.111, 2.745, 9.559], [4.522, 12.299, 6.246], [5.595, 3.306, 4.898], [5.184, 13.713, 0.224], [1.998, 13.47, 2.131], [14.028, 7.286, 6.712], [8.834, 5.416, 4.622], [0.835, 3.056, 7.335], [10.98, 9.153, 6.86], [10.266, 5.626, 1.101], [12.472, 1.343, 9.879], [12.282, 13.287, 6.46], [13.96, 0.137, 13.273], [5.792, 10.723, 2.784], [0.724, 2.259, 5.186], [14.517, 3.642, 12.312], [5.789, 7.227, 5.227], [5.314, 6.446, 10.399], [5.492, 3.358, 8.502], [5.894, 7.543, 13.96], [5.774, 14.345, 6.468], [13.147, 13.95, 4.354], [2.256, 6.696, 8.638], [7.104, 10.734, 13.754], [4.176, 9.875, 11.348], [14.24, 10.77, 12.517], [13.996, 2.778, 1.385], [9.004, 2.72, 1.786], [3.076, 3.42, 10.564], [11.108, 8.772, 13.105], [13.747, 12.091, 1.281], [9.03, 5.807, 11.736], [2.192, 11.41, 3.286], [3.318, 7.892, 2.226], [8.271, 6.342, 8.342], [2.586, 0.687, 5.248], [5.916, 4.091, 13.134], [10.708, 11.027, 3.523], [3.13, 0.016, 8.619], [7.965, 9.147, 10.904], [8.758, 8.484, 2.321], [3.474, 0.417, 3.139], [2.663, 9.015, 5.713], [11.238, 2.876, 13.184], [11.39, 0.366, 1.428], [9.145, 0.032, 4.709], [13.662, 7.565, 10.586], [11.739, 4.995, 8.983], [2.899, 2.317, 14.178], [13.915, 10.357, 4.643], [1.188, 0.137, 9.907], [2.538, 6.104, 12.88], [2.392, 5.57, 4.898], [12.344, 8.727, 0.553], [8.457, 0.636, 13.296], [5.222, 0.812, 11.53], [11.342, 2.389, 6.42], [12.057, 7.369, 3.79], [6.938, 2.698, 6.74], [9.254, 14.139, 8.189], [6.779, 1.9, 1.714], [6.458, 12.226, 9.532], [14.247, 1.065, 8.267], [6.448, 5.429, 2.029], [11.626, 10.742, 10.16], [0.648, 10.186, 8.837], [0.594, 4.83, 1.105], [7.989, 11.293, 6.164]], "Si": [[11.952, 10.784, 12.428], [1.626, 4.176, 13.776], [4.272, 2.693, 12.393], [8.546, 6.212, 2.469], [11.188, 2.823, 8.641], [7.549, 6.954, 10.423], [3.663, 7.427, 4.43], [10.87, 7.696, 1.907], [4.32, 1.746, 9.632], [6.116, 11.267, 7.472], [13.392, 2.315, 13.786], [10.581, 0.209, 6.46], [12.8, 11.878, 3.409], [6.442, 11.931, 0.977], [7.24, 0.034, 0.559], [3.705, 10.149, 2.077], [6.054, 10.045, 10.059], [4.851, 6.033, 12.614], [11.786, 9.44, 4.876], [10.023, 1.603, 0.041], [13.71, 9.862, 10.475], [0.32, 7.908, 8.738], [5.138, 9.632, 13.383], [9.549, 5.007, 9.667], [7.981, 13.55, 6.345], [1.683, 7.061, 6.449], [6.595, 5.284, 4.301], [12.497, 13.544, 0.024]]}}, "structure_relaxed_by_dft": {"cubic_cell_side_angstrom": 14.559, "positions_angstrom": {"Se": [[8.329, 12.883, 1.699], [3.288, 10.502, 14.425], [5.453, 9.138, 8.009], [10.812, 12.48, 13.453], [9.094, 2.75, 9.519], [4.547, 12.287, 6.161], [5.603, 3.282, 4.867], [5.175, 13.717, 0.287], [2.052, 13.439, 2.168], [13.974, 7.248, 6.633], [8.808, 5.431, 4.601], [0.885, 3.131, 7.321], [10.987, 9.148, 6.913], [10.259, 5.648, 1.092], [12.5, 1.468, 9.886], [12.332, 13.225, 6.479], [13.938, 0.126, 13.273], [5.773, 10.654, 2.755], [0.764, 2.194, 5.24], [14.521, 3.609, 12.319], [5.77, 7.209, 5.211], [5.27, 6.417, 10.385], [5.467, 3.309, 8.468], [5.89, 7.534, 13.923], [5.823, 14.311, 6.425], [13.15, 13.941, 4.376], [2.193, 6.677, 8.641], [7.057, 10.749, 13.683], [4.127, 9.85, 11.303], [14.179, 10.785, 12.446], [13.993, 2.749, 1.42], [8.99, 2.799, 1.787], [3.06, 3.358, 10.533], [11.083, 8.757, 13.05], [13.747, 12.097, 1.312], [9.0, 5.819, 11.681], [2.166, 11.358, 3.272], [3.266, 7.838, 2.214], [8.177, 6.36, 8.299], [2.67, 0.688, 5.322], [5.934, 4.053, 13.088], [10.689, 11.018, 3.535], [3.075, 14.506, 8.596], [7.921, 9.159, 10.866], [8.744, 8.517, 2.271], [3.549, 0.388, 3.199], [2.646, 8.977, 5.7], [11.231, 2.888, 13.178], [11.354, 0.386, 1.454], [9.209, 14.54, 4.683], [13.537, 7.578, 10.517], [11.652, 5.056, 8.838], [2.94, 2.285, 14.183], [13.898, 10.34, 4.653], [1.136, 0.094, 9.856], [2.544, 6.054, 12.847], [2.406, 5.516, 4.904], [12.341, 8.708, 0.506], [8.425, 0.661, 13.31], [5.208, 0.754, 11.503], [11.4, 2.349, 6.393], [12.017, 7.381, 3.795], [6.947, 2.707, 6.708], [9.249, 14.114, 8.177], [6.818, 1.843, 1.842], [6.398, 12.221, 9.488], [14.191, 1.139, 8.234], [6.428, 5.439, 2.001], [11.531, 10.777, 10.119], [0.569, 10.179, 8.756], [0.632, 4.795, 1.157], [8.02, 11.226, 6.171]], "Si": [[11.884, 10.791, 12.389], [1.654, 4.141, 13.793], [4.273, 2.656, 12.364], [8.525, 6.247, 2.445], [11.16, 2.858, 8.589], [7.492, 6.967, 10.399], [3.644, 7.394, 4.417], [10.868, 7.722, 1.895], [4.299, 1.683, 9.599], [6.104, 11.233, 7.423], [13.373, 2.3, 13.79], [10.618, 0.169, 6.46], [12.78, 11.858, 3.426], [6.421, 11.897, 0.977], [7.253, 0.023, 0.62], [3.68, 10.089, 2.062], [6.001, 10.04, 10.018], [4.852, 5.997, 12.604], [11.757, 9.435, 4.929], [9.993, 1.632, 0.068], [13.614, 9.877, 10.41], [0.248, 7.894, 8.68], [5.107, 9.611, 13.331], [9.484, 5.027, 9.596], [8.014, 13.484, 6.317], [1.661, 7.019, 6.436], [6.578, 5.276, 4.273], [12.47, 13.521, 0.063]]}}, "run_times": ["melt and quench on a learned NEP in LAMMPS, and an anneal on PET-MAD-S 1.6, 6 runs (100 atoms): 852 to 1,388 s each on 4 vCPUs (AMD EPYC).", "r²SCAN+rVV10 relaxation in VASP, 6 runs (100 atoms): 338 to 1,317 s each on 16 vCPUs (AMD EPYC, Intel Xeon).", "r²SCAN response to a field in VASP, 4 runs (100 atoms): 1,826 to 3,487 s each on 16 vCPUs (AMD EPYC).", "r²SCAN+rVV10 force constants in VASP, 4 runs (100 atoms): 568 to 678 s each on 16 vCPUs (AMD EPYC).", "r²SCAN+rVV10 elastic constants in VASP, 6 runs (100 atoms): 761 to 1,669 s each on 16 vCPUs (AMD EPYC).", "HSE06 levels in VASP, 4 runs (100 atoms): 177 to 653 s each on 16 vCPUs (AMD EPYC).", "r²SCAN optical spectrum in VASP, 4 runs (100 atoms): 422 to 841 s each on 16 vCPUs (AMD EPYC, Intel Xeon)."]}